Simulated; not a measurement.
{"formula": "Li6Rh2O7", "space_group": "P-1", "property": "magnetic ground state among collinear orders", "method": {"name": "r²SCAN", "program": "dft", "known_error": "On insulators without a U in our tests, it told rightly whether a magnet has a net moment or is an antiferromagnet in 124 of 135, missed measured ordered moments by 0.4 μB on average, and gave an order to 9 of 22 that really have none. Its competing phases and elements may have used any of our builds. Put on one zero, their energies agreed within 0.13 meV per atom in nine of ten, but about one magnetic run in fifty ended in another state."}, "notes": ["The moments are spins alone, and a site's is that within a sphere whose radius is about 0.4 of its atom's shortest bond. That holds only a third to three quarters of a 4d or 5d ion's spin.", "A label such as O1 counts that element's sites, in the structure's order."], "caution": "Some of these results are doubtful; see the notes after them.", "structure": {"cell": {"a": 5.02, "b": 5.113, "c": 5.857, "alpha": 73.42, "beta": 88.79, "gamma": 76.95}, "sites": [["Li", "2i", 0.1434, 0.2928, 0.1755], ["Li", "2i", 0.1463, 0.3109, 0.6759], ["Li", "2i", 0.4172, 0.7272, 0.5586], ["Rh", "2i", 0.3597, 0.7615, 0.0645], ["O", "1a", 0, 0, 0], ["O", "2i", 0.2369, 0.5319, 0.3649], ["O", "2i", 0.2732, 0.5076, 0.8791], ["O", "2i", 0.4951, -0.0034, 0.2385]], "relaxed_in": "r²SCAN", "starting_structure": "a calculated one from the Open Quantum Materials Database"}, "values": {"magnetic_order": "ferromagnetic", "kind_of_order_is_decided_in_this_method": false, "net_moment_μB_per_formula_unit": 2.0, "magnetisation_T": 0.17, "site_moments_μB": {"Rh": 0.51, "O1": 0.36, "O2": 0.04, "O3": 0.06, "O4": 0.05}, "list_of_orders": [{"order": "parallel spins", "energy_meV_per_magnetic_atom": 0}, {"order": "spins opposed in none of the Rh–Rh pairs at 2.99 Å, none at 3.02 Å, none at 3.83 Å, all at 5.10 Å and none at 5.11 Å", "energy_meV_per_magnetic_atom": 0.9}, {"order": "spins opposed in half of the Rh–Rh pairs at 2.99 Å, half at 3.02 Å, none at 3.83 Å, none at 5.10 Å and none at 5.11 Å", "energy_meV_per_magnetic_atom": 6.0}, {"order": "spins opposed in none of the Rh–Rh pairs at 2.99 Å, all at 3.02 Å, none at 3.83 Å, none at 5.10 Å and all at 5.11 Å", "energy_meV_per_magnetic_atom": 6.5}, {"order": "spins opposed in none of the Rh–Rh pairs at 2.99 Å, none at 3.02 Å, all at 3.83 Å, none at 5.10 Å and none at 5.11 Å (0.4 μB on Rh)", "energy_meV_per_magnetic_atom": 132}]}, "ground_state": {"method": "r²SCAN", "program": "dft", "energy_above_hull_meV_per_atom": 23}, "notes_on_the_results": {"notes": ["By their coarse meshes of k-points, the list's energies can be several meV off.", "The magnetic order is undecided, since the lowest states are too close to rank with confidence. The values are for one of them. The pairs that O bridges at over 140° are Rh–O–Rh at 3.83 Å (180°).", "This is the lowest state found from 19 collinear starts. The list's distances and energies, per Rh, are from rougher runs with fewer k-points, on the structure relaxed from parallel spins. The list leaves out further states, from +7.9 up.", "Without a U, the gap in r²SCAN of a compound with moments on an open d shell can be several times too narrow.", "The ground state leaves out spin–orbit coupling, which is strong on Rh, and can change or remove the moments, and with them the order and any gap."]}}